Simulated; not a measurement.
{"formula": "Y6BS5", "space_group": "C2/m", "property": "optical response and colour of a metal", "method": {"name": "r²SCAN", "program": "dft", "known_error": "In our tests on 21 metals, its reflectance near 633 nm missed the measured one by 4 percentage points in the median, but by 19 to 28 in copper, TiN and AuAl₂, and in an earlier test by 38 in VN."}, "notes": ["The spectrum is that of independent particles, without local fields or spin–orbit coupling. The free electrons' damping isn't calculated, but taken as 0.1 eV. The transitions between bands are smeared by 0.1 eV, and their lifetimes, which would smooth peaks and dips, are left out.", "A reflectance is a flat surface's at normal incidence, and the colour is that of its mirror reflection in daylight. They and ε are means over polarisations. The film is free-standing and has that mean ε, and the sunlight is AM1.5G. The sphere is far smaller than the wavelength, and a value for a range is a mean over photon energy.", "The lowest plasmon is taken as the first energy at which ε₁ rises through zero with an ε₂ under 2, or under 5 if that zero is sharp. The strongest peak of energy loss can lie far higher. Over 8 eV ε₁ often grazes zero, so the plasmon can be many eV wide, and another zero could have counted. Its energy hasn't been tested against measurement."], "structure": {"cell": {"a": 6.765, "b": 11.708, "c": 6.764, "beta": 109.45}, "sites": [["Y", "4i", 0.2328, 0, 0.7637], ["Y", "8j", 0.2343, 0.156, 0.2355], ["B", "2a", 0, 0, 0], ["S", "2d", 0, 0.5, 0.5], ["S", "4g", 0, 0.3338, 0], ["S", "4h", 0, 0.1716, 0.5]], "relaxed_in": "r²SCAN", "starting_structure": "a calculated one from the Alexandria database"}, "values": {"unscreened_plasma_energy_of_free_electrons_eV": 4.48, "least_unscreened_plasma_energy_over_polarisations_eV": 4.37, "polarisation_of_plasmon_and_onset": "none, as they are those of the mean ε", "lowest_plasmon_eV": 12.92, "interband_onset_eV": null, "reflectance_percent": {"450 nm": 19, "550 nm": 26, "633 nm": 34, "650 nm": 35}, "permittivity_at_633_nm": {"ε1": -0.32, "ε2": 5.6}, "interband_ε2": {"0.5 eV": 13, "0.75 eV": 7.6, "1 eV": 4.2, "1.25 eV": 2.7, "1.5 eV": 3.7, "2 eV": 5.2, "3 eV": 3.9, "5 eV": 4.6}, "plasmonic_quality_−ε1/ε2_at_633_nm": 0.06, "colour_CIELAB": {"L*": 59, "a*": 7, "b*": 14, "C*": 15}, "sunlight_absorbed_by_an_opaque_piece_percent": 53, "daylight_through_a_10_nm_film_percent": 64, "width_of_hyperbolic_range_eV": 0.0, "absorption_of_a_small_sphere_in_water_um2_per_um3": {"400 to 700 nm": 25, "700 to 1350 nm": 19}, "mean_interband_ε2_from_800_to_2500_nm": 5.4}, "ground_state": {"method": "r²SCAN", "program": "dft", "energy_above_hull_meV_per_atom": 0, "magnetic_order": "none"}, "notes_on_the_results": {"notes": ["The DFT code found the electrons' ground state again for the spectrum, with its own PAW datasets, at the structure that an earlier build had relaxed. The spectrum's ε₁ includes, at each photon energy, the part from the empty bands above those that are summed, and from the atoms' cores where their datasets allow that.", "The free electrons' plasma energy is 4.48 eV (4.6 along b, 4.5 at 34° from a and 4.4 at 14° from c). The mean ε₁ first rises through zero at 2.08 eV, but with an ε₂ of 5.0 that is too damped to count as a plasmon. The lowest zero that is sharp, or has little loss, is the plasmon at 12.92 eV.", "Up to 8 eV, the mean ε₂ of the transitions between bands has a local peak of 6.0 at 1.8 eV. It is already over 1 at 0.3 eV, the lowest energy that is looked at, so no onset is given. A clear window, in which it stays under 1 just above the plasmon, is looked for only where the plasmon lies under 5 eV.", "At 633 nm, by axis, ε is −0.65 + 5.5i at 26° from a, −0.50 + 5.6i along b and 0.20 + 5.8i at 45° from c. Depending on the polarisation, the reflectance runs from 32 to 35%, a contrast of 3 points.", "Between 0.5 and 5 eV, a small sphere of it in water absorbs with its most prominent peak at 1.40 eV, where its cross-section for each volume is 46 μm² per μm³ and ε is −3.8 + 3.0i for the polarisation that absorbs most. The sphere's plasmon needs ε₁ near −3.5 and a small ε₂.", "From 1.58 eV to 2.15 eV, ε₁ is negative for one polarisation and positive for another. But to count as hyperbolic it has to be larger in size than ε₂ in both, and no such range is 0.05 eV wide. Within that stretch it comes nearest at 2.06 eV, where ε is −0.34 + 5.0i along b and 0.39 + 5.4i at 36° from c.", "ε₁ only grazes zero at the plasmon of 12.92 eV, so a small change in ε₁ would remove that crossing. At energies just above the plasmon it stays under 0.03, and it turns negative again at 13.13 eV. Its widest positive stretch after that is from 17.43 eV to the spectrum's end, at 22.17 eV."]}, "run_times": {"this_property": ["r²SCAN single point with independent-particle optics (12 atoms, 252 k-points, 103 empty bands, k·p interpolation between 126 of the k-points): 38 s on 16 vCPUs (Intel Xeon)."]}}